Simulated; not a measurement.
{"formula": "AlCrTe4", "space_group": "P2/m", "property": "Bader charges", "method": {"name": "r²SCAN+rVV10, with Bader's analysis of the density", "program": "our DFT code", "known_error": "In our tests on over 100 crystals, our DFT code's and VASP's mean charges of an element differed by 0.01 e in the median, and by about 0.3 e at most, in perchlorates, where our DFT code's match a calculation with all the electrons."}, "notes": ["Sites are numbered by element in the order of the structure's list, and are given only where an element's atoms differ by 0.05 e or more.", "A Bader charge is not an oxidation state: in a salt it's usually smaller, and in an alloy it also counts how the atoms share the space.", "Our own script averages the atoms' charges, and gives any maximum of the density on a bond between two like atoms of a non-metal or metalloid to those atoms.", "Electrons between the atoms, as in an electride, count as an atom's unless the density has a maximum there.", "The values leave out spin–orbit coupling.", "The remaining notes are on the crystal's structure and ground state.", "r²SCAN+rVV10 can give a metal moments that are too large, or that the real one lacks, and can choose the wrong order."], "caution": "The crystal's structure or ground state is in some doubt; see the notes after the results.", "structure": {"cell": {"a": 6.608, "b": 3.807, "c": 6.874, "beta": 109.87}, "sites": [["Al", "1a", 0, 0, 0], ["Cr", "1f", 0, 0.5, 0.5], ["Te", "2m", 0.2474, 0, 0.748], ["Te", "2n", 0.2552, 0.5, 0.2666]], "relaxed_in": "r²SCAN+rVV10", "starting_structure": "a calculated one from the Alexandria database"}, "values": {"mean_charges_e": {"Al": 1.87, "Cr": 0.95, "Te": -0.7}, "charges_of_unlike_sites_e": {"Te1": -0.64, "Te2": -0.77}, "mean_basin_volumes_Å3": {"Al": 7.7, "Cr": 11.9, "Te": 35.8}}, "ground_state": {"method": "r²SCAN+rVV10", "program": "our DFT code", "energy_above_hull_meV_per_atom": 106, "magnetic_order": "antiferromagnetic"}, "notes_on_the_results": {"notes": ["The remaining notes are on the crystal's structure and ground state.", "Started from a learned potential's guess instead, DFT relaxes the crystal into another form, with space group P2/m and 27.56 Å³ per atom, which is 14 meV per atom lower, and which the energy above the hull doesn't count."]}, "run_times": {"this_property": ["Our DFT code, r²SCAN+rVV10 single point with Bader charges (12 atoms, 270 k-points, spin-polarised): 38 s on 16 vCPUs (AMD EPYC)."]}}